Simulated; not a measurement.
{"material": "amorphous SiO₂/largely crystalline HfO₂ with an oxide layer of 50% Dy and 50% Nb", "family": "dipole layers between amorphous silica and largely crystalline hafnia", "design": {"dopant": "Dy", "codopant": "Nb", "share": 50}, "added_cations_1e14_per_cm2": {"Dy": 3.63, "Nb": 3.63}, "method": "Learned potentials made this structure. NEP89 quenched the two films, and PET-MAD relaxed them, and then, with every mass set to 25 u, melted the middle of the stack at 5000 K, held it at 3200 K for 4.5 ps, cooled it to 1400 K in 9 ps and then to 100 K, and relaxed it. r²SCAN in our DFT code at 500 eV (PAW, Γ point, dipole correction) then relaxed it for up to 12 steps, towards 0.12 eV/Å. Atoms tagged 0 stayed where the potentials put them, and those tagged 2 moved as one body. The undoped stacks' and crystalline oxides' values were calculated beforehand in our DFT code, with the same PAW files. A threshold shift is the vacuum step of a blank, which is the same stack with a layer of HfO₂, less this stack's. The learned potential is poor for open 4f shells, so it melted Y in place of Dy, and only the DFT relaxation tells the two apart. There Dy is trivalent, with its 4f electrons held in the core, so their levels are left out of the gap.", "check_against_measurements": "This method missed its check: for six elements, differences between mean shifts were 0.32 V off, where 0.25 was allowed and predicting no change gives 0.44. That supports a large change's direction, and not its size. The other quantities are unchecked. Measured with Dy alone, in other stacks: about −0.25 V from a 1 nm cap, of which an unknown share reached the interface (Van Elshocht et al., Journal of Vacuum Science and Technology B 27, 209, 2009). No measured shift was compared for Nb.", "limits": "There is no silicon channel, gate metal or fixed charge, and the layer was put at the interface by hand. The potentials have no explicit long-range electrostatics. PET-MAD's energies favour large dipoles more than r²SCAN's do, so it probably exaggerates differences between layers. The slab's free faces can set its gap. The melt's height is fixed by an assumed volume for each oxide, which the added thickness mostly repeats.", "note": "This is one small glass. Its step scatters from glass to glass by 0.6 to 1.2 V, depending on the layer, so only the mean of many is a prediction. A state's shares are as our DFT code divides it among the atoms, and another division would give other shares.", "caution": "Some of these results are doubtful; see the notes after them.", "zero_of_the_shifts": "The blank only adds HfO₂ to HfO₂, which should shift nothing, yet its vacuum step lies 0.26 ± 0.05 V from that of the stack with no layer, for an unknown cause. So the zero of these shifts is unsure by about that much, and those from the blank were mostly more negative than the measured ones.", "threshold_shift_of_all_cells_V": {"mean": -0.308, "standard_error": 0.074, "cells": 126, "mean_from_the_stack_with_no_layer": -0.041}, "r2SCAN": {"vacuum_step_hafnia_less_silica_eV": -1.59, "slab_gap_eV": 2.429, "highest_filled_state_shares": {"O": 0.95, "Si": 0.03, "Hf": 0.01, "Nb": 0.0, "Dy": 0.01}, "lowest_empty_state_shares": {"O": 0.31, "Si": 0.01, "Hf": 0.0, "Nb": 0.66, "Dy": 0.01}, "threshold_shift_V": 0.624, "largest_force_left_eV_per_angstrom": 0.073, "dopants": {"Dy": {"effective_coordination_number": 5.55, "oxygen_bond_angstrom": 2.282, "share_of_its_oxygens_on_Si": 0.45, "share_of_its_oxygens_on_Hf": 0.5}, "Nb": {"effective_coordination_number": 4.36, "oxygen_bond_angstrom": 1.89, "share_of_its_oxygens_on_Si": 0.24, "share_of_its_oxygens_on_Hf": 0.53}}, "Si_O_Si_bridges": 42, "oxygens_on_one_Si": 12, "O_O_bonds": 0}, "HSE06_on_that_structure": {"vacuum_step_hafnia_less_silica_eV": -1.704, "slab_gap_eV": 3.524}, "structure_from_the_learned_potentials": {"cell_angstrom": [10.5, 10.5, 29.0], "elements": "O Si Si Si O O O Si O O O O O O O Si O O Si Si O O Si O O Si O O Si O Si O Si O Si O O O Si O O O O O Si Si O O O Si O O O O Si O O Si O O O O O Si O Si O Si Si Si O O O O Hf O O O Hf Hf O Hf O Hf Hf O O Hf O O O O Hf O O O O Hf Hf O O O Hf O O Hf O O O O Hf O Hf Hf O O Hf Hf Hf O O O O O O O O O Hf O O Hf Hf Hf Hf O O O O Hf O O O O O O O O O O O Nb Dy Dy O Nb Dy O O O O Nb O O O O Dy Nb", "tags": "000101011001010100111011011100010111100000010000100101010111101011000101121212111112222212121112122222221121222112121211212212111121221211222111111111111111111111111111", "positions_angstrom": [[7.743, 0.365, 5.356], [9.655, 6.299, 7.974], [7.18, 1.645, 6.231], [8.658, 6.755, 10.941], [1.966, 5.513, 5.558], [2.736, 3.875, 9.513], [10.245, 7.582, 7.19], [2.404, 9.366, 10.106], [2.178, 0.422, 10.585], [6.762, 8.245, 5.161], [7.498, 1.3, 7.809], [10.074, 0.129, 10.235], [8.402, 5.485, 7.324], [5.897, 9.36, 12.102], [0.429, 5.288, 7.896], [9.263, 0.306, 13.497], [3.124, 0.401, 6.582], [3.268, 7.054, 7.32], [3.548, 1.19, 15.671], [10.266, 9.314, 11.221], [7.1, 6.312, 10.893], [9.973, 4.476, 5.604], [5.517, 5.942, 10.945], [4.87, 6.918, 12.049], [5.882, 6.712, 7.149], [0.42, 5.744, 12.587], [7.086, 10.349, 9.98], [5.632, 1.445, 11.766], [1.796, 0.036, 7.452], [5.55, 1.588, 6.031], [4.544, 6.226, 7.907], [3.47, 8.869, 13.163], [3.195, 3.532, 7.999], [9.26, 6.654, 9.457], [1.914, 3.706, 10.88], [0.574, 4.742, 13.868], [9.399, 5.75, 11.949], [1.057, 1.199, 8.347], [6.973, 10.341, 8.358], [4.412, 6.795, 5.022], [4.245, 4.676, 7.524], [9.366, 8.758, 5.17], [4.045, 2.17, 8.107], [1.113, 8.565, 10.709], [7.913, 9.271, 5.75], [8.308, 4.665, 5.927], [7.144, 5.593, 5.123], [2.264, 9.379, 8.498], [2.879, 3.111, 12.101], [2.872, 6.86, 5.742], [5.365, 10.351, 8.0], [4.835, 6.245, 9.501], [7.734, 9.245, 7.399], [3.83, 8.81, 10.551], [6.051, 6.814, 5.537], [0.727, 2.593, 10.644], [7.751, 3.126, 5.901], [6.704, 0.132, 11.552], [9.865, 1.673, 14.185], [2.414, 1.992, 16.634], [0.034, 10.064, 12.674], [1.903, 3.441, 6.987], [8.9, 9.643, 14.528], [0.908, 4.65, 6.464], [8.97, 8.339, 11.299], [4.485, 8.51, 12.038], [0.64, 10.018, 6.481], [0.274, 8.526, 5.99], [4.538, 0.976, 7.149], [0.838, 1.132, 9.955], [1.712, 7.989, 5.352], [8.024, 0.526, 12.424], [5.787, 9.09, 18.186], [2.067, 5.773, 22.157], [9.541, 2.147, 19.969], [10.04, 2.278, 21.95], [2.556, 0.064, 15.122], [2.068, 9.274, 22.16], [4.46, 2.521, 19.835], [4.646, 5.905, 19.821], [0.429, 3.75, 16.301], [9.977, 5.577, 19.744], [8.036, 7.491, 16.795], [3.533, 9.272, 23.557], [6.198, 0.53, 22.455], [7.313, 2.281, 22.158], [4.785, 5.779, 21.973], [6.198, 7.527, 22.456], [8.572, 0.485, 20.449], [4.828, 0.526, 23.93], [3.043, 4.472, 16.513], [7.643, 4.029, 23.974], [9.585, 9.354, 19.934], [0.04, 0.352, 16.67], [5.346, 0.568, 20.042], [7.31, 9.279, 22.16], [2.719, 1.938, 19.098], [3.533, 2.272, 23.557], [8.79, 2.278, 23.538], [10.082, 7.528, 23.905], [7.642, 0.53, 23.973], [10.038, 5.777, 21.95], [3.532, 5.773, 23.555], [4.785, 9.278, 21.974], [0.6, 7.425, 20.34], [1.445, 0.482, 18.194], [2.385, 7.522, 23.974], [0.148, 7.947, 15.908], [2.385, 4.023, 23.973], [4.828, 7.524, 23.93], [0.953, 0.523, 22.438], [5.853, 4.134, 20.328], [1.885, 7.665, 18.814], [0.953, 4.023, 22.435], [8.579, 4.006, 20.205], [2.385, 0.522, 23.978], [7.257, 4.027, 18.644], [8.79, 5.777, 23.538], [1.815, 3.649, 18.081], [3.439, 4.366, 19.318], [10.083, 4.024, 23.906], [8.59, 7.401, 19.73], [10.08, 0.527, 23.906], [4.828, 4.026, 23.931], [5.661, 2.588, 18.28], [4.786, 2.28, 21.974], [3.734, 6.852, 17.984], [8.097, 2.122, 18.449], [6.441, 0.667, 17.752], [3.313, 7.489, 20.285], [2.068, 2.271, 22.159], [4.556, 9.181, 19.841], [0.952, 7.524, 22.435], [8.789, 9.277, 23.538], [9.264, 9.298, 16.438], [7.312, 5.778, 22.158], [1.024, 5.85, 18.191], [0.724, 4.019, 20.182], [7.643, 7.527, 23.972], [6.198, 4.028, 22.456], [10.038, 9.277, 21.95], [7.341, 3.683, 16.452], [0.618, 0.439, 20.166], [2.92, 9.554, 18.678], [8.217, 9.516, 18.356], [2.669, 7.045, 15.335], [1.342, 5.109, 11.373], [8.402, 5.509, 14.638], [5.52, 5.981, 15.383], [7.749, 0.548, 16.342], [0.25, 2.25, 18.328], [4.777, 2.876, 12.598], [9.271, 2.149, 16.51], [1.361, 2.856, 14.515], [0.404, 9.067, 18.368], [6.864, 4.712, 15.019], [1.626, 8.752, 14.226], [3.822, 2.246, 14.341], [6.216, 5.895, 18.386], [8.94, 5.159, 18.013], [5.208, 4.383, 11.451], [7.221, 7.702, 18.422], [5.916, 7.618, 20.289], [4.874, 0.769, 16.479], [0.779, 7.215, 13.021], [6.189, 3.505, 13.726], [10.121, 5.85, 16.067], [3.814, 6.092, 16.269]]}, "structure_after_r2SCAN": {"cell_angstrom": [10.5, 10.5, 29.0], "elements": "O Si Si Si O O O Si O O O O O O O Si O O Si Si O O Si O O Si O O Si O Si O Si O Si O O O Si O O O O O Si Si O O O Si O O O O Si O O Si O O O O O Si O Si O Si Si Si O O O O Hf O O O Hf Hf O Hf O Hf Hf O O Hf O O O O Hf O O O O Hf Hf O O O Hf O O Hf O O O O Hf O Hf Hf O O Hf Hf Hf O O O O O O O O O Hf O O Hf Hf Hf Hf O O O O Hf O O O O O O O O O O O Nb Dy Dy O Nb Dy O O O O Nb O O O O Dy Nb", "tags": "000101011001010100111011011100010111100000010000100101010111101011000101121212111112222212121112122222221121222112121211212212111121221211222111111111111111111111111111", "positions_angstrom": [[7.743, 0.365, 5.356], [9.655, 6.299, 7.974], [7.18, 1.645, 6.231], [8.588, 6.756, 10.908], [1.966, 5.513, 5.558], [2.716, 3.865, 9.508], [10.245, 7.582, 7.19], [2.381, 9.364, 10.104], [2.13, 0.416, 10.596], [6.762, 8.245, 5.161], [7.498, 1.3, 7.809], [10.034, 0.107, 10.168], [8.402, 5.485, 7.324], [5.86, 9.354, 12.108], [0.429, 5.288, 7.896], [9.224, 0.327, 13.406], [3.124, 0.401, 6.582], [3.268, 7.054, 7.32], [3.446, 1.159, 15.585], [10.221, 9.296, 11.16], [7.03, 6.32, 10.872], [9.973, 4.476, 5.604], [5.449, 5.95, 10.938], [4.812, 6.921, 12.054], [5.882, 6.712, 7.149], [0.333, 5.743, 12.508], [7.07, 10.32, 9.972], [5.554, 1.419, 11.674], [1.796, 0.036, 7.452], [5.55, 1.588, 6.031], [4.544, 6.226, 7.907], [3.381, 8.891, 13.114], [3.195, 3.532, 7.999], [9.222, 6.67, 9.438], [1.847, 3.711, 10.843], [0.487, 4.762, 13.799], [9.314, 5.712, 11.883], [1.057, 1.199, 8.347], [6.973, 10.341, 8.358], [4.412, 6.795, 5.022], [4.245, 4.676, 7.524], [9.366, 8.758, 5.17], [4.045, 2.17, 8.107], [1.081, 8.553, 10.674], [7.913, 9.271, 5.75], [8.308, 4.665, 5.927], [7.144, 5.593, 5.123], [2.264, 9.379, 8.498], [2.772, 3.138, 12.097], [2.872, 6.86, 5.742], [5.365, 10.351, 8.0], [4.783, 6.276, 9.498], [7.734, 9.245, 7.399], [3.816, 8.822, 10.535], [6.051, 6.814, 5.537], [0.666, 2.591, 10.61], [7.751, 3.126, 5.901], [6.647, 0.123, 11.523], [9.826, 1.696, 14.077], [2.313, 2.015, 16.511], [-0.009, 10.085, 12.589], [1.903, 3.441, 6.987], [8.879, 9.644, 14.419], [0.908, 4.65, 6.464], [8.918, 8.334, 11.271], [4.44, 8.518, 12.03], [0.64, 10.018, 6.481], [0.274, 8.526, 5.99], [4.538, 0.976, 7.149], [0.799, 1.122, 9.941], [1.712, 7.989, 5.352], [7.963, 0.559, 12.372], [5.61, 9.067, 18.025], [1.811, 5.785, 21.986], [9.354, 2.17, 19.79], [9.784, 2.289, 21.779], [2.428, 0.023, 15.118], [1.812, 9.285, 21.989], [4.288, 2.512, 19.659], [4.428, 5.911, 19.649], [0.318, 3.741, 16.169], [9.771, 5.592, 19.558], [7.842, 7.531, 16.61], [3.278, 9.284, 23.386], [5.942, 0.541, 22.284], [7.057, 2.292, 21.987], [4.53, 5.79, 21.802], [5.942, 7.539, 22.285], [8.36, 0.517, 20.269], [4.573, 0.538, 23.759], [2.872, 4.486, 16.311], [7.388, 4.041, 23.803], [9.363, 9.378, 19.769], [-0.114, 0.38, 16.523], [5.157, 0.557, 19.905], [7.055, 9.29, 21.989], [2.53, 1.931, 18.974], [3.278, 2.283, 23.386], [8.534, 2.289, 23.367], [9.827, 7.539, 23.734], [7.386, 0.542, 23.802], [9.783, 5.788, 21.779], [3.277, 5.784, 23.384], [4.529, 9.289, 21.803], [0.383, 7.436, 20.161], [1.28, 0.494, 18.037], [2.13, 7.533, 23.802], [0.056, 7.946, 15.848], [2.13, 4.034, 23.802], [4.573, 7.535, 23.759], [0.698, 0.534, 22.267], [5.642, 4.152, 20.154], [1.672, 7.673, 18.635], [0.698, 4.034, 22.264], [8.37, 4.03, 20.024], [2.129, 0.534, 23.807], [7.065, 4.035, 18.466], [8.534, 5.788, 23.367], [1.65, 3.652, 17.925], [3.262, 4.355, 19.126], [9.828, 4.036, 23.735], [8.384, 7.41, 19.54], [9.825, 0.539, 23.735], [4.573, 4.038, 23.76], [5.51, 2.57, 18.128], [4.53, 2.291, 21.803], [3.536, 6.849, 17.829], [7.942, 2.139, 18.262], [6.361, 0.648, 17.618], [3.088, 7.493, 20.11], [1.812, 2.283, 21.988], [4.358, 9.179, 19.659], [0.697, 7.535, 22.264], [8.534, 9.288, 23.367], [9.142, 9.295, 16.333], [7.057, 5.789, 21.987], [0.841, 5.838, 18.04], [0.505, 4.026, 20.026], [7.388, 7.539, 23.801], [5.942, 4.04, 22.285], [9.783, 9.289, 21.779], [7.179, 3.698, 16.296], [0.401, 0.455, 20.007], [2.722, 9.55, 18.503], [8.006, 9.548, 18.198], [2.521, 7.039, 15.174], [1.266, 5.124, 11.3], [8.301, 5.514, 14.507], [5.375, 5.961, 15.219], [7.616, 0.558, 16.17], [0.083, 2.266, 18.165], [4.695, 2.846, 12.518], [9.143, 2.178, 16.341], [1.32, 2.87, 14.416], [0.186, 9.093, 18.216], [6.75, 4.734, 14.863], [1.502, 8.77, 14.144], [3.746, 2.183, 14.248], [6.004, 5.896, 18.192], [8.758, 5.183, 17.821], [5.117, 4.389, 11.408], [7.014, 7.674, 18.229], [5.696, 7.61, 20.117], [4.757, 0.723, 16.389], [0.649, 7.22, 12.942], [6.108, 3.448, 13.619], [10.058, 5.832, 15.867], [3.67, 6.1, 16.109]]}, "notes_on_the_results": {"known_limit": "Where our DFT code holds a lanthanide's 4f shell in the core, it uses pslibrary's PAW files with an added f projector. That projector was set by agreement with VASP, so a repeat in VASP isn't wholly independent. "}, "run_times": ["melt and quench of 2 cells with the learned potential PET-MAD, 64 runs (168 atoms): 1,987 to 5,715 s each on 4 vCPUs (AMD EPYC, Intel Xeon).", "r²SCAN relaxation in our DFT code, 127 runs (168 atoms): 121 to 622 s each on 16 vCPUs (AMD EPYC, Intel Xeon).", "HSE06 single point in our DFT code, 4 runs (168 atoms): 424 to 1,151 s each on 16 vCPUs (AMD EPYC, Intel Xeon)."]}